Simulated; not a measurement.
{"material": "amorphous SiO₂/largely crystalline HfO₂ with an oxide layer of 50% Hg and 50% La", "family": "dipole layers between amorphous silica and largely crystalline hafnia", "design": {"dopant": "La", "codopant": "Hg", "share": 50}, "added_cations_1e14_per_cm2": {"Hg": 3.63, "La": 3.63}, "method": "Learned potentials made this structure. NEP89 quenched the two films, and PET-MAD relaxed them, and then, with every mass set to 25 u, melted the middle of the stack at 5000 K, held it at 3200 K for 4.5 ps, cooled it to 1400 K in 9 ps and then to 100 K, and relaxed it. r²SCAN at 500 eV (PAW, Γ point, dipole correction) then relaxed it for up to 12 steps, towards 0.12 eV/Å. Atoms tagged 0 stayed where the potentials put them, and those tagged 2 moved as one body. The undoped stacks' and crystalline oxides' values were calculated beforehand in the DFT code, with the same PAW files. A threshold shift is the vacuum step of a blank, which is the same stack with a layer of HfO₂, less this stack's.", "check_against_measurements": "This method missed its check: for six elements, differences between mean shifts were 0.32 V off, where 0.25 was allowed and predicting no change gives 0.44. That supports a large change's direction, and not its size. The other quantities are unchecked. No measured shift was compared for Hg.", "limits": "There is no silicon channel, gate metal or fixed charge, and the layer was put at the interface by hand. The potentials have no explicit long-range electrostatics. PET-MAD's energies favour large dipoles more than r²SCAN's do, so it probably exaggerates differences between layers. The slab's free faces can set its gap. The melt's height is fixed by an assumed volume for each oxide, which the added thickness mostly repeats.", "note": "This is one small glass. Its step scatters from glass to glass by 0.6 to 1.2 V, depending on the layer, so only the mean of many is a prediction. A state's shares are as the DFT code divides it among the atoms, and another division would give other shares.", "zero_of_the_shifts": "The blank only adds HfO₂ to HfO₂, which should shift nothing, yet its vacuum step lies 0.26 ± 0.05 V from that of the stack with no layer, for an unknown cause. So the zero of these shifts is unsure by about that much, and those from the blank were mostly more negative than the measured ones.", "r2SCAN": {"vacuum_step_hafnia_less_silica_eV": -0.344, "slab_gap_eV": 1.453, "highest_filled_state_shares": {"Si": 0.0, "O": 0.95, "Hf": 0.05, "La": 0.0, "Hg": 0.0}, "lowest_empty_state_shares": {"Si": 0.02, "O": 0.48, "Hf": 0.02, "La": 0.02, "Hg": 0.47}, "threshold_shift_V": -1.435, "largest_force_left_eV_per_angstrom": 1.339, "dopants": {"Hg": {"effective_coordination_number": 1.99, "oxygen_bond_angstrom": 2.011, "share_of_its_oxygens_on_Si": 0.25, "share_of_its_oxygens_on_Hf": 0.5}, "La": {"effective_coordination_number": 5.09, "oxygen_bond_angstrom": 2.425, "share_of_its_oxygens_on_Si": 0.2, "share_of_its_oxygens_on_Hf": 0.7}}, "Si_O_Si_bridges": 45, "oxygens_on_one_Si": 6, "O_O_bonds": 0}, "structure_from_the_learned_potentials": {"cell_angstrom": [10.5, 10.5, 29.0], "elements": "Si O O Si O O O O O O O O O O Si O O O O Si O Si O Si O O O Si O O Si O Si Si O O O O O Si O O Si Si Si Si Si O O O O O O Si Si O O O Si Si Si Si O O O O O O Si Si O O O O O Hf O O Hf Hf O O O Hf Hf O Hf O Hf O O Hf O O O O O O O O O O Hf Hf O Hf O Hf Hf Hf O O Hf O O O O O O O O Hf O O O O O O Hf O O Hf O Hf Hf O Hf O Hf Hf Hf O O O O O O La O O O Hg O O La Hg La Hg Hg La O O", "tags": "011000001100101101111111010100100110011011101011111001101100001100000110122221121212221222111222221221211121111121112211121121211222111122212122111111111111111111", "positions_angstrom": [[5.218, 5.362, 7.83], [1.003, 6.212, 11.754], [8.249, 3.763, 9.069], [4.324, 3.213, 5.941], [1.137, 1.319, 5.757], [6.629, 0.207, 5.96], [0.399, 10.289, 7.911], [4.559, 6.758, 7.271], [4.638, 3.574, 11.069], [2.978, 1.333, 12.578], [2.836, 3.386, 5.3], [2.194, 7.564, 6.487], [0.744, 8.088, 9.827], [7.838, 1.337, 8.077], [1.79, 3.459, 9.136], [9.475, 6.058, 9.929], [4.456, 1.588, 6.07], [9.063, 9.33, 9.59], [5.524, 8.895, 10.082], [9.633, 1.439, 11.97], [5.32, 5.49, 9.417], [4.444, 9.78, 9.266], [3.586, 0.109, 10.346], [6.117, 3.11, 11.625], [0.028, 6.51, 5.339], [9.956, 10.34, 11.937], [10.154, 7.907, 7.492], [10.488, 7.0, 10.794], [5.563, 3.87, 5.065], [4.366, 4.037, 7.364], [2.012, 2.461, 11.863], [4.326, 9.26, 6.119], [7.028, 4.199, 5.767], [9.482, 4.78, 8.93], [9.408, 7.811, 11.753], [3.38, 8.829, 8.483], [7.637, 2.713, 5.975], [4.961, 9.931, 12.446], [5.858, 2.339, 13.012], [1.472, 2.885, 6.036], [3.649, 6.01, 11.47], [7.461, 9.724, 11.64], [6.015, 8.96, 11.646], [0.607, 7.782, 6.169], [2.386, 5.603, 12.417], [0.201, 0.11, 6.29], [8.947, 9.313, 11.227], [7.036, 4.412, 11.865], [2.842, 4.653, 9.42], [8.568, 1.855, 13.059], [6.233, 7.556, 12.331], [1.792, 2.91, 7.627], [9.182, 0.542, 5.978], [4.139, 4.928, 10.376], [7.98, 2.206, 9.47], [9.522, 5.233, 7.388], [6.654, 2.154, 10.385], [2.062, 2.325, 10.249], [10.381, 8.952, 8.724], [7.81, 1.194, 6.475], [5.103, 0.162, 6.512], [3.623, 8.076, 7.058], [0.318, 4.024, 9.385], [9.22, 1.745, 10.41], [5.194, 0.178, 8.119], [0.514, 9.245, 5.455], [6.644, 5.122, 7.062], [0.252, 3.848, 5.563], [9.777, 5.136, 5.801], [3.462, 10.358, 11.954], [2.27, 3.975, 12.344], [8.309, 4.967, 5.079], [4.443, 10.192, 15.505], [5.357, 8.503, 22.11], [5.358, 5.784, 21.926], [1.861, 7.038, 23.507], [1.86, 5.785, 21.926], [7.174, 9.836, 20.245], [8.831, 4.987, 19.528], [5.355, 1.783, 23.499], [0.292, 0.211, 15.524], [3.606, 0.49, 23.864], [8.906, 2.718, 19.455], [7.106, 9.621, 22.396], [0.108, 4.376, 22.413], [1.855, 3.258, 22.117], [8.796, 8.481, 19.459], [7.104, 2.93, 23.933], [8.854, 1.783, 23.502], [8.857, 3.261, 22.12], [8.827, 2.467, 16.038], [9.2, 0.437, 16.667], [0.286, 0.952, 18.156], [7.106, 8.185, 23.929], [1.851, 0.535, 21.912], [8.861, 5.789, 21.932], [8.854, 0.536, 21.913], [1.859, 8.505, 22.109], [6.935, 7.277, 19.609], [0.105, 2.93, 23.935], [5.356, 0.532, 21.912], [7.466, 5.173, 17.938], [3.607, 4.373, 22.406], [5.613, 0.706, 17.02], [0.218, 4.373, 20.307], [5.617, 5.481, 19.346], [3.609, 8.187, 23.928], [1.667, 10.343, 19.562], [7.357, 1.486, 19.797], [7.203, 2.086, 14.521], [7.03, 4.367, 20.343], [3.889, 4.426, 20.235], [5.358, 7.037, 23.508], [9.59, 5.466, 15.031], [5.563, 1.936, 19.067], [2.541, 3.307, 15.231], [7.104, 0.488, 23.868], [3.61, 5.742, 23.88], [2.131, 1.89, 19.65], [9.972, 4.408, 17.806], [5.566, 2.33, 15.787], [3.608, 9.621, 22.392], [9.813, 6.787, 19.413], [4.777, 4.493, 17.785], [7.108, 5.742, 23.886], [3.563, 9.672, 20.262], [8.858, 8.508, 22.118], [10.44, 9.592, 20.289], [0.46, 2.881, 18.846], [5.358, 3.257, 22.114], [0.115, 5.742, 23.889], [1.854, 1.783, 23.5], [4.257, 6.995, 19.352], [3.687, 2.92, 18.765], [5.31, 8.689, 19.65], [2.038, 4.053, 18.189], [0.109, 9.623, 22.394], [0.102, 0.488, 23.869], [8.86, 7.04, 23.514], [8.516, 4.404, 16.371], [7.107, 4.375, 22.411], [9.112, 9.103, 17.652], [3.605, 2.931, 23.929], [0.112, 8.186, 23.928], [0.518, 2.162, 12.384], [7.361, 0.328, 15.564], [2.398, 9.242, 12.346], [4.692, 4.474, 15.44], [7.585, 0.834, 18.027], [2.606, 6.034, 13.934], [5.875, 6.487, 14.977], [1.08, 8.411, 16.572], [3.62, 1.392, 17.383], [7.132, 4.179, 14.861], [7.585, 6.025, 13.271], [1.779, 8.349, 14.117], [2.479, 1.028, 15.351], [0.895, 4.474, 15.106], [5.18, 8.345, 15.182], [1.919, 6.139, 19.489], [5.475, 9.391, 17.908], [1.755, 8.589, 18.543]]}, "structure_after_r2SCAN": {"cell_angstrom": [10.5, 10.5, 29.0], "elements": "Si O O Si O O O O O O O O O O Si O O O O Si O Si O Si O O O Si O O Si O Si Si O O O O O Si O O Si Si Si Si Si O O O O O O Si Si O O O Si Si Si Si O O O O O O Si Si O O O O O Hf O O Hf Hf O O O Hf Hf O Hf O Hf O O Hf O O O O O O O O O O Hf Hf O Hf O Hf Hf Hf O O Hf O O O O O O O O Hf O O O O O O Hf O O Hf O Hf Hf O Hf O Hf Hf Hf O O O O O O La O O O Hg O O La Hg La Hg Hg La O O", "tags": "011000001100101101111111010100100110011011101011111001101100001100000110122221121212221222111222221221211121111121112211121121211222111122212122111111111111111111", "positions_angstrom": [[5.218, 5.362, 7.83], [0.923, 6.223, 11.7], [8.209, 3.769, 9.049], [4.324, 3.213, 5.941], [1.137, 1.319, 5.757], [6.629, 0.207, 5.96], [0.399, 10.289, 7.911], [4.559, 6.758, 7.271], [4.541, 3.571, 11.034], [3.099, 1.53, 12.517], [2.836, 3.386, 5.3], [2.194, 7.564, 6.487], [0.729, 8.098, 9.849], [7.838, 1.337, 8.077], [1.749, 3.488, 9.117], [9.41, 6.073, 9.887], [4.456, 1.588, 6.07], [9.029, 9.301, 9.557], [5.498, 8.889, 10.095], [9.596, 1.383, 11.961], [5.27, 5.509, 9.426], [4.437, 9.78, 9.267], [3.532, 0.072, 10.363], [6.037, 3.051, 11.499], [0.028, 6.51, 5.339], [9.948, 10.299, 11.858], [10.154, 7.907, 7.492], [10.394, 7.016, 10.758], [5.563, 3.87, 5.065], [4.366, 4.037, 7.364], [1.968, 2.472, 11.818], [4.326, 9.26, 6.119], [7.028, 4.199, 5.767], [9.442, 4.776, 8.916], [9.331, 7.791, 11.731], [3.38, 8.829, 8.483], [7.637, 2.713, 5.975], [4.966, 9.955, 12.438], [5.798, 2.139, 12.781], [1.472, 2.885, 6.036], [3.59, 5.991, 11.54], [7.432, 9.713, 11.633], [6.0, 8.94, 11.653], [0.607, 7.782, 6.169], [2.248, 5.572, 12.367], [0.201, 0.11, 6.29], [8.901, 9.286, 11.194], [6.996, 4.313, 11.73], [2.771, 4.705, 9.43], [8.55, 1.744, 13.082], [6.138, 7.552, 12.383], [1.792, 2.91, 7.627], [9.182, 0.542, 5.978], [4.08, 4.953, 10.371], [7.942, 2.214, 9.443], [9.522, 5.233, 7.388], [6.544, 2.133, 10.231], [2.014, 2.335, 10.214], [10.381, 8.952, 8.724], [7.81, 1.194, 6.475], [5.103, 0.162, 6.512], [3.623, 8.076, 7.058], [0.273, 4.025, 9.388], [9.152, 1.779, 10.436], [5.194, 0.178, 8.119], [0.514, 9.245, 5.455], [6.644, 5.122, 7.062], [0.252, 3.848, 5.563], [9.777, 5.136, 5.801], [3.538, 10.524, 11.997], [2.135, 3.982, 12.329], [8.309, 4.967, 5.079], [4.0, 9.839, 15.281], [4.973, 8.025, 21.919], [4.975, 5.306, 21.735], [1.477, 6.56, 23.316], [1.476, 5.307, 21.735], [6.795, 9.41, 20.024], [8.464, 4.541, 19.393], [4.971, 1.305, 23.308], [-0.12, -0.52, 15.246], [3.222, 0.012, 23.673], [8.532, 2.211, 19.266], [6.722, 9.143, 22.205], [-0.276, 3.898, 22.222], [1.471, 2.78, 21.926], [8.42, 8.043, 19.344], [6.72, 2.452, 23.742], [8.47, 1.305, 23.311], [8.473, 2.783, 21.93], [8.466, 2.055, 15.939], [8.703, 0.008, 16.516], [-0.109, 0.551, 17.819], [6.722, 7.707, 23.738], [1.467, 0.057, 21.721], [8.477, 5.311, 21.741], [8.47, 0.058, 21.722], [1.475, 8.027, 21.918], [6.546, 6.842, 19.459], [-0.279, 2.452, 23.744], [4.972, 0.054, 21.721], [7.114, 4.747, 17.784], [3.223, 3.895, 22.215], [5.174, 0.359, 16.876], [-0.164, 3.906, 20.124], [5.231, 5.054, 19.256], [3.225, 7.709, 23.737], [1.381, 9.901, 19.498], [6.949, 1.067, 19.632], [6.944, 1.748, 14.362], [6.651, 3.859, 20.148], [3.468, 3.995, 20.058], [4.974, 6.559, 23.317], [9.334, 5.114, 14.962], [5.13, 1.477, 18.872], [2.317, 3.092, 15.011], [6.72, 0.01, 23.678], [3.227, 5.264, 23.69], [1.739, 1.41, 19.448], [9.623, 3.969, 17.674], [5.261, 1.935, 15.574], [3.224, 9.143, 22.201], [9.424, 6.346, 19.237], [4.426, 4.06, 17.673], [6.724, 5.264, 23.695], [3.209, 9.22, 20.076], [8.474, 8.03, 21.927], [10.098, 9.133, 20.081], [0.057, 2.408, 18.651], [4.974, 2.779, 21.923], [-0.269, 5.264, 23.698], [1.47, 1.305, 23.309], [3.884, 6.576, 19.165], [3.281, 2.519, 18.603], [4.945, 8.25, 19.43], [1.648, 3.594, 18.005], [-0.275, 9.145, 22.203], [-0.281, 0.01, 23.678], [8.476, 6.562, 23.323], [8.197, 4.027, 16.254], [6.723, 3.897, 22.22], [8.651, 8.723, 17.54], [3.221, 2.453, 23.738], [-0.272, 7.708, 23.737], [0.52, 2.054, 12.388], [7.04, -0.095, 15.293], [2.344, 9.727, 12.788], [4.512, 4.163, 15.388], [7.132, 0.46, 17.811], [2.31, 6.005, 13.947], [5.726, 6.205, 14.978], [0.735, 8.675, 16.578], [3.219, 1.042, 17.141], [6.857, 3.835, 14.718], [7.364, 5.855, 13.28], [2.263, 8.062, 13.888], [2.16, 0.807, 15.075], [0.575, 4.062, 15.036], [4.969, 8.051, 15.095], [1.522, 5.679, 19.322], [5.074, 8.988, 17.677], [1.492, 8.176, 18.29]]}, "run_times": ["melt and quench of 2 cells with the learned potential PET-MAD, 64 runs (162 atoms): 2,483 to 5,645 s each on 4 vCPUs (AMD EPYC, Intel Xeon).", "r²SCAN relaxation, 117 runs (162 atoms): 129 to 1,489 s each on 16 vCPUs (AMD EPYC, Intel Xeon).", "HSE06 single point, 3 runs (162 atoms): 426 to 849 s each on 16 vCPUs (AMD EPYC, Intel Xeon)."]}